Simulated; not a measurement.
{"formula": "RbK2CoH6", "space_group": "Fm-3m", "property": "Bader charges", "method": {"name": "r²SCAN, with Bader's analysis of the density", "program": "our DFT code", "known_error": "In our tests on over 100 crystals, our DFT code's and VASP's mean charges of an element differed by 0.01 e in the median, and by about 0.3 e at most, in perchlorates, where our DFT code's match a calculation with all the electrons."}, "notes": ["A Bader charge is not an oxidation state: in a salt it's usually smaller, and in an alloy it also counts how the atoms share the space.", "Our own script averages the atoms' charges, and gives any maximum of the density on a bond between two like atoms of a non-metal or metalloid to those atoms.", "The remaining notes are on the crystal's structure and ground state.", "The gap in r²SCAN is typically 20 to 30% too narrow, by our tests."], "structure": {"cell": {"a": 8.302}, "sites": [["Rb", "4a", 0, 0, 0], ["K", "8c", 0.25, 0.25, 0.25], ["Co", "4b", 0.5, 0.5, 0.5], ["H", "24e", 0.3137, 0, 0]], "relaxed_in": "r²SCAN", "starting_structure": "a calculated one from the Alexandria database"}, "values": {"mean_charges_e": {"Rb": 0.77, "K": 0.82, "Co": 0.47, "H": -0.48}, "mean_basin_volumes_Å3": {"Rb": 25.7, "K": 21.4, "Co": 12.2, "H": 10.4}}, "ground_state": {"method": "r²SCAN", "program": "our DFT code", "energy_above_hull_meV_per_atom": 18, "magnetic_order": "none"}, "run_times": {"this_property": ["Our DFT code, r²SCAN single point with Bader charges (10 atoms, 7×7×7 k-mesh): 9 s on 4 vCPUs (Intel Xeon)."]}}